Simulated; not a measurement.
{"series": "Ti through graphene with a single C vacancy, under biaxial tension", "what_changes": "the strain", "about": "These values are gathered from the members' own records, and the series may have further members that aren't given here. A pair of members is compared in the methods that have both. The methods disagree on it if two put it in opposite orders, each by more than any stated margin, and it's otherwise too close to tell if one is within that margin. Signs are counted likewise. A percentage is null where the mean size is within the margin. Agreement between methods doesn't show that they're right.", "quantities": [{"quantity": "the barrier for one neutral atom to pass through, from where it lands on the upper face (0 where it falls into the opening; a low one can hide a deep trap, as it leaves out the energy to get away), in eV", "methods_and_checks": ["Plane-wave PAW DFT in our DFT code, on a neutral, free-standing sheet. r²SCAN+rVV10 (in TaS₂ and NbS₂, rev-vdW-DF2) relaxed the minima and paths, which the learned potential PET-MAD-S 1.6 proposed, and the other functionals are single points at its structures. The barriers are unchecked, as we found no measured one for a metal's passage through a known opening. Against related measurements, mostly on supported sheets or bulk crystals, r²SCAN+rVV10 missed two of our marks. Taking a top under the free atom's energy plus 0.3 eV as passable, it gave 4 of 5 reported outcomes (3 of them inferred with DFT's help), but not the only one that was blocked, Au at bilayer silica. For K on graphene it gave a binding 46% (0.46 eV) stronger, and a height just over 7% lower, than those on graphite, against marks of 25% and 7%. It met our marks on 6 bond lengths in graphene's holes (1.2% off on average; 4 are EXAFS fits of N-doped carbon powders) and on adatoms' sites and magnetism (5 of 6 right, but not Co's site). The search can miss a lower path or minimum. A second one, with other random starts and twice the effort, moved 5 of 58 random cases' barriers by over 0.1 eV: one down by 0.4 eV (53%), and four up by 8 to 14%. Another learned potential led DFT to a barrier over 0.1 eV lower in 2 of 27 (by 4 to 5%), and to such a deeper minimum in 1 of 28 (by 7% of its binding). Cells about twice as large moved 10 barriers by 0.05 eV on average (1.5% of their mean, but 45% of the smallest), and their binding energies by up to 7%, though the cases that depend most on the k-mesh weren't among them. In 4 cases VASP, on the same structures, differed by up to 0.02 eV in the barrier (at most 8%) and up to 0.13 eV in the binding energy (29% of that one)."], "members": [{"member": "0%", "note": "In r²SCAN+rVV10 the opening holds the atom 6.1 eV more tightly than the perfect sheet does, so getting away costs more than passing.", "r²SCAN+rVV10": 3.78, "HSE06+rVV10": 3.88, "rev-vdW-DF2": 3.76, "RPBE": 3.61}, {"member": "2%", "note": "In r²SCAN+rVV10 the opening holds the atom 6.5 eV more tightly than the perfect sheet does, so getting away costs more than passing.", "r²SCAN+rVV10": 3.51, "HSE06+rVV10": 3.49, "rev-vdW-DF2": 3.57, "RPBE": 3.53}, {"member": "4%", "note": "In r²SCAN+rVV10 the opening holds the atom 6.6 eV more tightly than the perfect sheet does, so getting away costs more than passing. The program couldn't confirm that the top is a first-order saddle.", "r²SCAN+rVV10": 2.78, "HSE06+rVV10": 2.65, "rev-vdW-DF2": 2.92, "RPBE": 2.95}, {"member": "6%", "note": "In r²SCAN+rVV10 the opening holds the atom 6.6 eV more tightly than the perfect sheet does, so getting away costs more than passing.", "r²SCAN+rVV10": 1.87, "HSE06+rVV10": 1.72, "rev-vdW-DF2": 2.01, "RPBE": 2.05}], "agreement": {"margin": 0.1, "all methods": {"on_each_member's_sign": {"agree": 4, "disagree": 0}, "on_each_pair's_order": {"agree": 5, "disagree": 0, "too_close_to_tell": 1}}, "HSE06+rVV10 against r²SCAN+rVV10": {"on_each_member's_sign": {"agree": 4, "disagree": 0}, "on_each_pair's_order": {"agree": 6, "disagree": 0}, "mean_difference": -0.05, "mean_absolute_difference_as_percent_of_the_mean_size": 3.4, "mean_absolute_difference_in_changes_between_members_as_percent_of_their_mean_size": 13.3}, "rev-vdW-DF2 against r²SCAN+rVV10": {"on_each_member's_sign": {"agree": 4, "disagree": 0}, "on_each_pair's_order": {"agree": 6, "disagree": 0}, "mean_difference": 0.08, "mean_absolute_difference_as_percent_of_the_mean_size": 3.0, "mean_absolute_difference_in_changes_between_members_as_percent_of_their_mean_size": 8.7}, "RPBE against r²SCAN+rVV10": {"on_each_member's_sign": {"agree": 4, "disagree": 0}, "on_each_pair's_order": {"agree": 5, "disagree": 0, "too_close_to_tell": 1}, "mean_difference": 0.05, "mean_absolute_difference_as_percent_of_the_mean_size": 4.5, "mean_absolute_difference_in_changes_between_members_as_percent_of_their_mean_size": 18.6}}}, {"quantity": "the atom's binding energy in the deepest minimum that was found at the opening with the sheet's atoms in their places, from the free atom (positive where it binds), in eV", "methods_and_checks": ["Plane-wave PAW DFT in our DFT code, on a neutral, free-standing sheet. r²SCAN+rVV10 (in TaS₂ and NbS₂, rev-vdW-DF2) relaxed the minima and paths, which the learned potential PET-MAD-S 1.6 proposed, and the other functionals are single points at its structures. The barriers are unchecked, as we found no measured one for a metal's passage through a known opening. Against related measurements, mostly on supported sheets or bulk crystals, r²SCAN+rVV10 missed two of our marks. Taking a top under the free atom's energy plus 0.3 eV as passable, it gave 4 of 5 reported outcomes (3 of them inferred with DFT's help), but not the only one that was blocked, Au at bilayer silica. For K on graphene it gave a binding 46% (0.46 eV) stronger, and a height just over 7% lower, than those on graphite, against marks of 25% and 7%. It met our marks on 6 bond lengths in graphene's holes (1.2% off on average; 4 are EXAFS fits of N-doped carbon powders) and on adatoms' sites and magnetism (5 of 6 right, but not Co's site). The search can miss a lower path or minimum. A second one, with other random starts and twice the effort, moved 5 of 58 random cases' barriers by over 0.1 eV: one down by 0.4 eV (53%), and four up by 8 to 14%. Another learned potential led DFT to a barrier over 0.1 eV lower in 2 of 27 (by 4 to 5%), and to such a deeper minimum in 1 of 28 (by 7% of its binding). Cells about twice as large moved 10 barriers by 0.05 eV on average (1.5% of their mean, but 45% of the smallest), and their binding energies by up to 7%, though the cases that depend most on the k-mesh weren't among them. In 4 cases VASP, on the same structures, differed by up to 0.02 eV in the barrier (at most 8%) and up to 0.13 eV in the binding energy (29% of that one)."], "members": [{"member": "0%", "r²SCAN+rVV10": 7.64, "HSE06+rVV10": 7.65, "rev-vdW-DF2": 8.11, "RPBE": 7.33}, {"member": "2%", "r²SCAN+rVV10": 8.2, "HSE06+rVV10": 8.34, "rev-vdW-DF2": 8.77, "RPBE": 7.97}, {"member": "4%", "note": "The program couldn't confirm that the top is a first-order saddle.", "r²SCAN+rVV10": 8.58, "HSE06+rVV10": 8.69, "rev-vdW-DF2": 9.23, "RPBE": 8.43}, {"member": "6%", "r²SCAN+rVV10": 8.83, "HSE06+rVV10": 8.89, "rev-vdW-DF2": 9.56, "RPBE": 8.75}], "agreement": {"margin": 0.1, "all methods": {"on_each_member's_sign": {"agree": 4, "disagree": 0}, "on_each_pair's_order": {"agree": 6, "disagree": 0}}, "HSE06+rVV10 against r²SCAN+rVV10": {"on_each_member's_sign": {"agree": 4, "disagree": 0}, "on_each_pair's_order": {"agree": 6, "disagree": 0}, "mean_difference": 0.08, "mean_absolute_difference_as_percent_of_the_mean_size": 1.0, "mean_absolute_difference_in_changes_between_members_as_percent_of_their_mean_size": 11.1}, "rev-vdW-DF2 against r²SCAN+rVV10": {"on_each_member's_sign": {"agree": 4, "disagree": 0}, "on_each_pair's_order": {"agree": 6, "disagree": 0}, "mean_difference": 0.605, "mean_absolute_difference_as_percent_of_the_mean_size": 7.3, "mean_absolute_difference_in_changes_between_members_as_percent_of_their_mean_size": 21.8}, "RPBE against r²SCAN+rVV10": {"on_each_member's_sign": {"agree": 4, "disagree": 0}, "on_each_pair's_order": {"agree": 6, "disagree": 0}, "mean_difference": -0.192, "mean_absolute_difference_as_percent_of_the_mean_size": 2.3, "mean_absolute_difference_in_changes_between_members_as_percent_of_their_mean_size": 19.5}}}]}